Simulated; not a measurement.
{"formula": "Y3Te2S", "space_group": "C2/m", "property": "plasma frequency and Fermi velocity", "method": {"name": "r²SCAN+rVV10", "program": "The DFT code and BoltzTraP2 26.3.1", "known_error": "In our tests on 28 metals, its plasma frequencies missed the measured ones by 13% in the median and were mostly too high, most of all in the magnets Fe and FeSn, at 1.7 and 2.6 times the measured."}, "notes": ["BoltzTraP2 interpolated the bands from 1550 irreducible k-points. The sums over the Fermi surface are at 300 K, without spin–orbit coupling. The plasma frequency is Drude's, unscreened. All electrons are taken to have one mean free path λ, which isn't calculated. Correlations that make electrons heavier are left out."], "values": {"plasma_frequency_eV": 2.68, "rms_fermi_velocity_1e5_m_per_s": 4.47, "resistivity_times_mean_free_path_1e-16_ohm_m2": 33.2, "lowest_plasma_frequency_eV": 1.56, "highest_plasma_frequency_eV": 3.2, "resistivity_times_mean_free_path_along_best_axis_1e-16_ohm_m2": 24.5, "resistivity_times_mean_free_path_along_worst_axis_1e-16_ohm_m2": 83.4}, "structure": {"cell": {"a": 7.224, "b": 12.529, "c": 7.35, "beta": 109.15}, "sites": [["Y", "4i", 0.2079, 0, 0.7077], ["Y", "8j", 0.2472, 0.1801, 0.2843], ["Te", "2a", 0, 0, 0], ["Te", "2d", 0, 0.5, 0.5], ["Te", "4g", 0, 0.3424, 0], ["S", "4h", 0, 0.1684, 0.5]], "relaxed_in": "r²SCAN+rVV10", "starting_structure": "a calculated one from the Alexandria database"}, "ground_state": {"method": "r²SCAN+rVV10", "program": "dft", "energy_above_hull_meV_per_atom": 52, "magnetic_order": "none"}, "notes_on_the_results": {"notes": ["The plasma frequency is 3.20 eV at 2° from a, 2.99 along b and 1.56 at 2° from the normal to the ab plane, with a root mean square of 2.68. On their own k-mesh, these sums have 0.36 states per eV and atom at the Fermi level.", "The resistivity times λ is 24.5 × 10⁻¹⁶ Ω m² at 3° from a, 26.8 along b and 83.4 at 3° from the normal to the ab plane, with a harmonic mean of 33.2."]}, "run_times": {"this_property": ["r²SCAN+rVV10 single point with band energies, 7 runs (12 atoms, 160 k-points): from 10 s (bands at 88 k-points) to 77 s (bands at 1,550 k-points) on 16 vCPUs (AMD EPYC), summing to 3.9 min.", "BoltzTraP2, band interpolation and Boltzmann transport, 4 runs (12 atoms, 6 bands): from 3 s (88 irreducible k-points) to 10 s (1,550 irreducible k-points) on 4 vCPUs (Intel Xeon), summing to 20 s.", "Together these used 64 vCPU-minutes."]}}